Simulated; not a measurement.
{"series": "Core levels after adsorption of H2S on monoclinic HfO₂(-111)", "what_changes": "how the surface is ended", "about": "These values are gathered from the members' own records, and the series may have further members that aren't given here. A pair of members is compared in the methods that have both. The methods disagree on it if two put it in opposite orders, each by more than any stated margin, and it's otherwise too close to tell if one is within that margin. Signs are counted likewise. A percentage is null where the mean size is within the margin. Agreement between methods doesn't show that they're right.", "quantities": [{"quantity": "S 2p3/2 binding energy from the clean face's vacuum level, in eV", "methods_and_checks": ["Plane-wave PAW DFT in VASP 6.6.1, as the difference of total energies with and without a core hole, corrected on a surface for the hole's periodic images. Each functional takes the same structure, which r²SCAN+rVV10 in our DFT code relaxed, mostly from a learned potential's proposal. Each element's binding energies are tied to one measured line, so the functionals' agreement on their size shows little, and it's their changes between members that test them. The runs have a frozen core, and on our test molecules r²SCAN's 2p shifts of Al, Si, P and S were on average 6 to 7% larger than all-electron PySCF's, by up to 0.6 eV, and some metals' were off by as large a share or more. A small shift whose initial- and final-state parts nearly cancel can be off by a larger one. A member with unlike atoms of an element gives the sort that its note names. Unless the quantity names an element, that atom can be of another element from one member to the next, as the one that binds comes first. Outside metals each face has its own zero, its vacuum level, so a change of binding energy between faces includes that of their potentials, and spectra wouldn't show it as it stands. Members can differ in their site and coverage, and their own records have the known errors."], "members": [{"member": "bare monoclinic HfO₂(-111)", "note": "2p3/2 of S in H2S, bonded to 2 H, and to Hf of the surface; its sort is unchecked against measurements", "r²SCAN": 168.83, "HSE06": 168.9, "PBEsol": 168.78}, {"member": "fluorinated monoclinic HfO₂(-111), with 18.3 F per nm²", "note": "2p3/2 of S in H2S, bonded to 2 H, and to Hf of the surface; its sort is unchecked against measurements", "r²SCAN": 170.5, "HSE06": 170.56, "PBEsol": 170.41}, {"member": "hydroxylated monoclinic HfO₂(-111), with 2.3 terminal OH and 2.3 bridging OH per nm²", "note": "2p3/2 of S in H2S, bonded to 2 H, and to Hf of the surface; its sort is unchecked against measurements", "r²SCAN": 168.4, "HSE06": 168.46, "PBEsol": 168.34}], "agreement": {"margin": 0.1, "all methods": {"on_each_member's_sign": {"agree": 3, "disagree": 0}, "on_each_pair's_order": {"agree": 3, "disagree": 0}}, "HSE06 against r²SCAN": {"on_each_member's_sign": {"agree": 3, "disagree": 0}, "on_each_pair's_order": {"agree": 3, "disagree": 0}, "mean_difference": 0.0633, "mean_absolute_difference_as_percent_of_the_mean_size": 0.0, "mean_absolute_difference_in_changes_between_members_as_percent_of_their_mean_size": 0.5}, "PBEsol against r²SCAN": {"on_each_member's_sign": {"agree": 3, "disagree": 0}, "on_each_pair's_order": {"agree": 3, "disagree": 0}, "mean_difference": -0.0667, "mean_absolute_difference_as_percent_of_the_mean_size": 0.0, "mean_absolute_difference_in_changes_between_members_as_percent_of_their_mean_size": 1.9}}}, {"quantity": "shift from free H2S's S bonded to 2 H, in eV", "methods_and_checks": ["Plane-wave PAW DFT in VASP 6.6.1, as the difference of total energies with and without a core hole, corrected on a surface for the hole's periodic images. Each functional takes the same structure, which r²SCAN+rVV10 in our DFT code relaxed, mostly from a learned potential's proposal. Each element's binding energies are tied to one measured line, so the functionals' agreement on their size shows little, and it's their changes between members that test them. The runs have a frozen core, and on our test molecules r²SCAN's 2p shifts of Al, Si, P and S were on average 6 to 7% larger than all-electron PySCF's, by up to 0.6 eV, and some metals' were off by as large a share or more. A small shift whose initial- and final-state parts nearly cancel can be off by a larger one. A member with unlike atoms of an element gives the sort that its note names. Unless the quantity names an element, that atom can be of another element from one member to the next, as the one that binds comes first. Outside metals each face has its own zero, its vacuum level, so a change of binding energy between faces includes that of their potentials, and spectra wouldn't show it as it stands. Members can differ in their site and coverage, and their own records have the known errors."], "members": [{"member": "bare monoclinic HfO₂(-111)", "note": "2p3/2 of S in H2S, bonded to 2 H, and to Hf of the surface; counted from free H2S's S bonded to 2 H; its sort is unchecked against measurements", "r²SCAN": -1.37, "HSE06": -1.3, "PBEsol": -1.42}, {"member": "fluorinated monoclinic HfO₂(-111), with 18.3 F per nm²", "note": "2p3/2 of S in H2S, bonded to 2 H, and to Hf of the surface; counted from free H2S's S bonded to 2 H; its sort is unchecked against measurements", "r²SCAN": 0.3, "HSE06": 0.36, "PBEsol": 0.21}, {"member": "hydroxylated monoclinic HfO₂(-111), with 2.3 terminal OH and 2.3 bridging OH per nm²", "note": "2p3/2 of S in H2S, bonded to 2 H, and to Hf of the surface; counted from free H2S's S bonded to 2 H; its sort is unchecked against measurements", "r²SCAN": -1.8, "HSE06": -1.74, "PBEsol": -1.86}], "agreement": {"margin": 0.1, "all methods": {"on_each_member's_sign": {"agree": 3, "disagree": 0}, "on_each_pair's_order": {"agree": 3, "disagree": 0}}, "HSE06 against r²SCAN": {"on_each_member's_sign": {"agree": 3, "disagree": 0}, "on_each_pair's_order": {"agree": 3, "disagree": 0}, "mean_difference": 0.0633, "mean_absolute_difference_as_percent_of_the_mean_size": 5.5, "mean_absolute_difference_in_changes_between_members_as_percent_of_their_mean_size": 0.5}, "PBEsol against r²SCAN": {"on_each_member's_sign": {"agree": 3, "disagree": 0}, "on_each_pair's_order": {"agree": 3, "disagree": 0}, "mean_difference": -0.0667, "mean_absolute_difference_as_percent_of_the_mean_size": 5.8, "mean_absolute_difference_in_changes_between_members_as_percent_of_their_mean_size": 1.9}}}, {"quantity": "shift from the substrate's own line, of a surface atom that the species has changed, in eV", "methods_and_checks": ["Plane-wave PAW DFT in VASP 6.6.1, as the difference of total energies with and without a core hole, corrected on a surface for the hole's periodic images. Each functional takes the same structure, which r²SCAN+rVV10 in our DFT code relaxed, mostly from a learned potential's proposal. Each element's binding energies are tied to one measured line, so the functionals' agreement on their size shows little, and it's their changes between members that test them. The runs have a frozen core, and on our test molecules r²SCAN's 2p shifts of Al, Si, P and S were on average 6 to 7% larger than all-electron PySCF's, by up to 0.6 eV, and some metals' were off by as large a share or more. A small shift whose initial- and final-state parts nearly cancel can be off by a larger one. A member with unlike atoms of an element gives the sort that its note names. Unless the quantity names an element, that atom can be of another element from one member to the next, as the one that binds comes first. Outside metals each face has its own zero, its vacuum level, so a change of binding energy between faces includes that of their potentials, and spectra wouldn't show it as it stands. Members can differ in their site and coverage, and their own records have the known errors."], "members": [{"member": "bare monoclinic HfO₂(-111)", "note": "4f7/2 of surface Hf bonded to 6 O, and to S of the species; its sort is unchecked against measurements", "r²SCAN": 0.23, "HSE06": 0.25, "PBEsol": 0.21}, {"member": "fluorinated monoclinic HfO₂(-111), with 18.3 F per nm²", "note": "4f7/2 of surface Hf bonded to 3 O and 4 F, and to S of the species; its sort is unchecked against measurements", "r²SCAN": 0.95, "HSE06": 0.98, "PBEsol": 0.91}, {"member": "hydroxylated monoclinic HfO₂(-111), with 2.3 terminal OH and 2.3 bridging OH per nm²", "note": "4f7/2 of surface Hf bonded to 6 O, and to S of the species; its sort is unchecked against measurements", "r²SCAN": 0.11, "HSE06": 0.12, "PBEsol": 0.1}], "agreement": {"margin": 0.1, "all methods": {"on_each_member's_sign": {"agree": 2, "disagree": 0, "too_close_to_tell": 1}, "on_each_pair's_order": {"agree": 3, "disagree": 0}}, "HSE06 against r²SCAN": {"on_each_member's_sign": {"agree": 3, "disagree": 0}, "on_each_pair's_order": {"agree": 3, "disagree": 0}, "mean_difference": 0.02, "mean_absolute_difference_as_percent_of_the_mean_size": 4.7, "mean_absolute_difference_in_changes_between_members_as_percent_of_their_mean_size": 2.4}, "PBEsol against r²SCAN": {"on_each_member's_sign": {"agree": 2, "disagree": 0, "too_close_to_tell": 1}, "on_each_pair's_order": {"agree": 3, "disagree": 0}, "mean_difference": -0.0233, "mean_absolute_difference_as_percent_of_the_mean_size": 5.4, "mean_absolute_difference_in_changes_between_members_as_percent_of_their_mean_size": 3.6}}}]}